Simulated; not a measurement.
{"formula": "SrPd9Sb2", "space_group": "I4_1/amd", "property": "electric field gradients and quadrupole couplings", "method": {"name": "r²SCAN", "program": "our DFT code", "known_error": "In our tests on 74 crystals, 83 quadrupole couplings of various elements lay typically 10% from the measured ones, and within 25% four times in five, though small ones can be far off."}, "notes": ["The gradients are for atoms at rest. Vzz is the tensor's principal value of largest size. A coupling is the size of eQVzz/h, for the isotope's tabulated quadrupole moment Q (Stone, IAEA, INDC(NDS)-0833, 2021). A site's number counts its element's sites in the structure's order.", "Spin–orbit coupling is left out, which can move the gradients at and beside Sb. In our tests it moved some heavy elements' by next to nothing, and Bi's in Bi₂Se₃ by over half."], "caution": "Some of these results are doubtful; see the notes after them.", "values": {"sites": {"Sr": {"Vzz_1e21_V_per_m2": 0.88, "asymmetry": 0.0, "isotope": "87Sr", "quadrupole_coupling_size_MHz": 6.49, "highest_NQR_line_MHz": 1.08}, "Pd1": {"Vzz_1e21_V_per_m2": 2.49, "asymmetry": 0.0, "isotope": "105Pd", "quadrupole_coupling_size_MHz": 39.7, "highest_NQR_line_MHz": 11.9}, "Pd2": {"Vzz_1e21_V_per_m2": 4.86, "asymmetry": 0.94, "isotope": "105Pd", "quadrupole_coupling_size_MHz": 77.5, "highest_NQR_line_MHz": 20.7}, "Sb": {"Vzz_1e21_V_per_m2": 9.68, "asymmetry": 0.49, "Vzz_axis": "at 90° to its shortest bond (to Pd)", "isotope": "121Sb", "quadrupole_coupling_size_MHz": 127, "highest_NQR_line_MHz": 36.5}}}, "structure": {"origin_choice": 2, "cell": {"a": 11.13, "c": 6.966}, "sites": [["Sr", "4a", 0, 0.75, 0.125], ["Pd", "4b", 0, 0.25, 0.375], ["Pd", "32i", 0.1232, 0.0474, 0.1809], ["Sb", "8d", 0, 0, 0.5]], "relaxed_in": "r²SCAN", "starting_structure": "a guess, made by putting other elements into another crystal's structure, and relaxing or resizing it with learned potentials"}, "ground_state": {"method": "r²SCAN", "program": "our DFT code", "energy_above_hull_meV_per_atom": 6, "magnetic_order": "none"}, "notes_on_the_results": {"notes": ["By Löwdin's projections, Sb's p orbital along the axis of Vzz holds 1.05 electrons, and the two across it 1.07 each on average. These counts move charge from anions to cations, so they compare only between sites with like neighbours, and to about 0.03 electron. In our tests an imbalance of under 0.2 electron followed the gradient poorly.", "The gradient at Pd1 and Pd2 is what is left of large parts that cancel. In our repeats of gradients over 0.3 × 10²¹ V/m² that passed our other checks, our DFT code's and VASP's sizes differed by over a quarter at 3 of 36 sites of Pd and 12 of 55 of Pt.", "At Sr, Pd1 and Pd2, a coarser mesh of k-points may change the gradient by up to a quarter, or by 0.04 × 10²¹ V/m² where it is small.", "Where the asymmetry is near 1, Vzz's sign and axis say little."]}, "run_times": {"this_property": ["Our DFT code, r²SCAN single point with electric field gradients, 2 runs (24 atoms): 16 s (256 k-points) and 30 s (500 k-points) on 16 vCPUs.", "Our DFT code, r²SCAN single point (24 atoms, 256 k-points): 67 s on 16 vCPUs (Intel Xeon).", "Together these used 30 vCPU-minutes."]}}